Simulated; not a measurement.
{"formula": "ScPdAg", "space_group": "Cmcm", "property": "Bader charges", "method": {"name": "r²SCAN, with Bader's analysis of the density", "program": "our DFT code", "known_error": "In our tests on over 100 crystals, our DFT code's and VASP's mean charges of an element differed by 0.01 e in the median, and by about 0.3 e at most, in perchlorates, where our DFT code's match a calculation with all the electrons."}, "notes": ["A Bader charge is not an oxidation state: in a salt it's usually smaller, and in an alloy it also counts how the atoms share the space.", "Our own script averages the atoms' charges, and gives any maximum of the density on a bond between two like atoms of a non-metal or metalloid to those atoms.", "Electrons between the atoms, as in an electride, count as an atom's unless the density has a maximum there."], "structure": {"cell": {"a": 3.916, "b": 12.696, "c": 4.259}, "sites": [["Sc", "4c", 0, 0.1079, 0.25], ["Pd", "4c", 0, 0.754, 0.25], ["Ag", "4c", 0, 0.4221, 0.25]], "relaxed_in": "r²SCAN", "starting_structure": "a calculated one from the Alexandria database"}, "values": {"mean_charges_e": {"Sc": 1.59, "Pd": -0.79, "Ag": -0.81}, "mean_basin_volumes_Å3": {"Sc": 11.0, "Pd": 19.5, "Ag": 22.4}}, "ground_state": {"method": "r²SCAN", "program": "our DFT code", "energy_above_hull_meV_per_atom": 66, "magnetic_order": "none"}, "run_times": {"this_property": ["Our DFT code, r²SCAN single point with Bader charges (6 atoms, 864 k-points): 32 s on 4 vCPUs (Intel Xeon)."]}}